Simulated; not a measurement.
{"formula": "Sr6CaZr(BO3)6", "space_group": "R-3", "property": "point defect", "of": {"defect": "Fe on Zr's site"}, "method": {"name": "r²SCAN supercell at one k-point, searched from several starting structures in PBEsol, corrected for its size, and set against HSE06's band edges", "program": "VASP 6.6.1, with our DFT code for the band edges and the permittivity, and pydefect 0.10.1 for the correction", "known_error": "Twenty-nine levels of Ti to Cu, nearly all in tetrahedral semiconductors, were 0.2 eV from measured ones on average, but both in gaps of over 3.5 eV were 0.8 too high; formation energies were 0.5 eV off for Schottky and Frenkel pairs, nearly all in halides, and a like calculation of neutral oxygen vacancies was 0.8 eV off."}, "notes": ["Charges from +2 to −4 were calculated, in a supercell of 128 atoms whose images lie 12.3 Å apart. There, at one mean-value k-point, away from Γ, VASP relaxed 32 defect structures with PBEsol, and then, with r²SCAN, the best at each charge that the defect held. A relaxation stops, often at its first step in the second functional, once it is predicted to gain under 4 meV more in the first or 8 meV in the second, and that gain is counted. One that runs out of steps may have up to 50 meV left. The size correction (after Kumagai and Oba) uses a static permittivity of 11.7 to 12.0 by axis.", "Only the nearest neighbours are listed, so longer bonds may be left out.", "The remaining notes are on the crystal's structure and ground state.", "The gap in r²SCAN is typically 20 to 30% too narrow, by our tests."], "caution": "Some of these results are doubtful; see the notes after them.", "structure": {"cell": {"a": 12.298, "c": 9.349}, "sites": [["Sr", "18f", 0.0365, 0.4664, 0.3133], ["Ca", "3a", 0, 0, 0], ["Zr", "3b", 0, 0, 0.5], ["B", "18f", 0.0598, 0.1968, 0.2371], ["O", "18f", 0.006, 0.264, 0.1906], ["O", "18f", 0.0353, 0.8673, 0.1531], ["O", "18f", 0.0449, 0.1601, 0.3819]], "relaxed_in": "r²SCAN", "starting_structure": "a calculated one from the Materials Cloud three-dimensional crystals database, as copied in the data set Massive Atomic Diversity"}, "values": {"stable_charges": null, "transition_levels": null, "formation_energy_with_fermi_level_at_valence_band_top_eV": null, "formation_energy_with_fermi_level_in_mid_gap_eV": null}, "ground_state": {"method": "r²SCAN", "program": "our DFT code", "energy_above_hull_meV_per_atom": 0, "magnetic_order": "none"}, "notes_on_the_results": {"notes": ["The band edges are HSE06's, by our DFT code, 6.1 eV apart. Aligned by the mean electrostatic potential, HSE06's valence-band top lies 0.84 eV below r²SCAN's, and its conduction-band bottom 0.39 eV above r²SCAN's, whose gap is 4.85 eV with the supercell's settings. Unless it is said below, a deep level stays put while those edges move, so its depth changes by that edge's shift.", "The defect's levels aren't settled, since at a charge of +2, −2, −3 and −4 a run didn't finish or didn't settle.", "The study goes on without counting those runs of the defect, so none of the numbers below is settled. That leaves no calculated state at a charge of +2, −3 and −4, though one there may be stable. It may lie far lower, so any formation energy below may be far too high, and any charge beyond those that were calculated is a guess. As the Fermi level rises through the gap, the defect's charge goes from +1 to 0, then −1, then −2. (+1/0) lies 1.26 eV above the valence-band top and 4.83 eV below the conduction-band bottom. (0/−1) lies 1.47 eV above the valence-band top and 4.61 eV below the conduction-band bottom. (−1/−2) lies 3.95 eV above the valence-band top and 2.14 eV below the conduction-band bottom.", "At a charge of −2, with four unpaired electrons and 93% of the atoms' spin on one Fe, it has 6 O at 2.07 to 2.19 Å, where Zr had 6 O at 2.08 Å. At a charge of −1, with five unpaired electrons and 85% of the atoms' spin on one Fe, it has 6 O at 2.03 Å, where Zr had 6 O at 2.08 Å. At a charge of 0, with four unpaired electrons and 87% of the atoms' spin on one Fe, it has 6 O at 1.89 to 2.04 Å, where Zr had 6 O at 2.08 Å. At a charge of +1, with three unpaired electrons and 87% of the atoms' spin on one Fe, it has 6 O at 1.90 Å, where Zr had 6 O at 2.08 Å.", "Formation energy, not settled: −0.80 eV with the Fermi level in mid-gap (−0.49 eV at the valence-band top and −5.97 eV at the conduction-band bottom), under the conditions of growth that favour the defect most, with chemical potentials, counted from the elements at 0 K, of −2.57 eV for Fe and −9.14 eV for Zr, in equilibrium with O₂ gas at 1000 K and 1 bar, solid Sr₃(BO₃)₂ from the Materials Project, solid SrCaB₂O₅ (structure by analogy), solid Fe₂O₃ from the Materials Project and solid SrB₂O₄ from the Materials Project. Where the energy is below zero, the defect would form until it had moved the Fermi level.", "At a charge of −2 the defect can capture a hole from the valence-band top, which frees 3.95 eV. Its luminescence isn't settled, since its levels aren't, so these numbers are only for information. The atoms then move, by 2.5 amu^½ Å in mass-weighted distance, and give 1.22 eV to phonons, so the emission peaks at 2.72 eV. Of that relaxation, 0.40 eV is the correction for the cell's size, mostly for the ions' polarisation beyond it. The motion and its forces are only those within the cell. By the forces that set off that motion, the phonons' mean energy is 79 meV, and so the Huang–Rhys factor is 16. That makes the band 0.73 eV wide at half its height in the cold, and 0.77 eV at 300 K. The two states' parabolas cross 1.5 eV up, which is the classical barrier to capture without light. Any error in HSE06's gap passes into these energies.", "At a charge of +2, −2, −3 and −4 at least one starting structure didn't settle, or rearranged the whole cell, and is left out. Where Fe has a partly filled d or f shell, its levels are less sure, since r²SCAN misplaces such a shell. The spin isn't settled, since with two unpaired electrons the charge of 0 lies only about 0.14 eV higher than with four."]}, "run_times": {"this_property": ["Our DFT code, r²SCAN single point (32 atoms, 3×3×3 k-mesh): 9 s on 4 vCPUs (Intel Xeon 6975P-C).", "Our DFT code, HSE06 single point with band energies (32 atoms, 3×3×3 k-mesh, bands at 1 k-point): 1.8 min on 16 vCPUs (AMD EPYC).", "Our DFT code, r²SCAN single point with band energies (32 atoms, 54 k-points, bands at 4 k-points): 10 s on 16 vCPUs (AMD EPYC).", "Our DFT code, r²SCAN DFPT Γ-point phonons, permittivity and Born charges with their ground state (32 atoms, 3×3×3 k-mesh, further k-points of its own for the field's response): 59 s on 16 vCPUs (AMD EPYC).", "pydefect, finite-size charge corrections, 26 runs: 2 to 4 s each on 4 vCPUs, summing to 69 s.", "Its runs, timed or not, include those on the perfect crystal, and any on an element, but not those behind its hull of competing phases."]}}